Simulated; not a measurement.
{"formula": "Tl3Y2PuTe6", "space_group": "C2/m", "property": "orbital make-up of the electronic states", "method": {"name": "r²SCAN+rVV10, with Löwdin's projections of the states", "program": "our DFT code", "known_error": "In our tests on 61 crystals, our DFT code and VASP agreed within 0.05 eV on a centre and 1 point on a share nine times in ten, but another choice of orbitals often changes a share by 10 to 60% of itself, and typically moves a centre by 0.1 eV, or by 0.3 for an early metal's d and 0.7 for a metal's p."}, "notes": ["Our DFT code projects the states on free atoms' orbitals, made orthogonal by Löwdin's method, and our own script averages over energy, so counts and shares are approximate.", "A shell's centre is the mean energy of the middle 80% of its filled states, over all its element's atoms, and its marks are the means around their 10% and 90% points. Its count includes its share of the bonds, so a formally empty shell has one too.", "Energies are from the valence-band top, and states are counted down to −12 eV, or −17 for Tl 6s, Tl 6p, Y 4d, Pu 6d, Te 5s and Te 5p. A shell may have gaps between its marks, so its centre is a mean and needn't be a level. Weight in a distant band can pull a mark far out, and the centre too.", "In reality the 5f states of Pu are much changed by spin–orbit coupling and by correlation, which are left out, so their figures are only a rough guide.", "The shares of the highest filled and the lowest empty state are means over any states that are degenerate with them. Those within 0.3 eV can differ, since a flatter band nearby can outweigh that state.", "The rest of the states lies in shells that aren't named, such as most elements' outer s, or in no orbital, as between the atoms. Most metals' empty p shells aren't projected on, so their neighbours' counts and shares take in part of that weight.", "The d shells of Y and Pu are wide enough to take in part of the neighbours' states, so their weight in the filled states can be too high.", "These states are calculated without spin–orbit coupling, which would split Te 5p and Tl 6p.", "The remaining notes are on the crystal's structure and ground state.", "A partly filled 5f shell has several states in r²SCAN, and a calculation can end in one that is up to 0.1 eV per atom above the lowest, with another gap and another ranking of the magnetic orders.", "r²SCAN+rVV10 can choose the wrong magnetic order, or give one to a crystal that really has none."], "caution": "The crystal's structure or ground state is in some doubt; see the notes after the results.", "structure": {"cell": {"a": 7.693, "b": 13.397, "c": 8.458, "beta": 107.83}, "sites": [["Tl", "2a", 0, 0, 0], ["Tl", "4g", 0, 0.3352, 0], ["Y", "4h", 0, 0.1669, 0.5], ["Pu", "2d", 0, 0.5, 0.5], ["Te", "4i", 0.2339, 0, 0.7161], ["Te", "8j", 0.2414, 0.3306, 0.7172]], "relaxed_in": "r²SCAN+rVV10", "starting_structure": "a calculated one from the Alexandria database"}, "values": {"filled_shells": {"Tl 6s": {"electrons_per_atom": 1.9, "centre_eV": -5.07, "lower_mark_eV": -6.2, "upper_mark_eV": -1.4}, "Tl 6p": {"electrons_per_atom": 1.0, "centre_eV": null, "lower_mark_eV": null, "upper_mark_eV": -1.8}, "Y 4d": {"electrons_per_atom": 1.8, "centre_eV": null, "lower_mark_eV": null, "upper_mark_eV": -1.4}, "Pu 6d": {"electrons_per_atom": 2.1, "centre_eV": null, "lower_mark_eV": null, "upper_mark_eV": -1.5}, "Pu 5f": {"electrons_per_atom": 5.4, "centre_eV": -0.99, "lower_mark_eV": -2.0, "upper_mark_eV": -0.5}, "Te 5s": {"electrons_per_atom": 1.7, "centre_eV": -10.89, "lower_mark_eV": -11.6, "upper_mark_eV": -9.6}, "Te 5p": {"electrons_per_atom": 4.5, "centre_eV": -2.38, "lower_mark_eV": -4.1, "upper_mark_eV": -1.2}}, "shares_within_0.3_eV_of_the_valence_band_top_percent": {"Te 5p": 53, "Pu 5f": 25, "Tl 6s": 15, "Y 4d": 2, "Tl 6p": 2, "Te 5s": 1, "Pu 6d": 1, "the rest": 1}, "shares_within_0.3_eV_of_the_conduction_band_bottom_percent": {"Pu 5f": 84, "Te 5p": 9, "Y 4d": 3, "Tl 6p": 2, "Tl 6s": 1, "the rest": 1}, "shares_of_the_highest_filled_state_percent": {"Te 5p": 43, "Pu 5f": 40, "Tl 6s": 15, "Te 5s": 1, "the rest": 1}, "shares_of_the_lowest_empty_state_percent": {"Pu 5f": 90, "Te 5p": 5, "Y 4d": 2, "Tl 6p": 1, "the rest": 1}}, "ground_state": {"method": "r²SCAN+rVV10", "program": "our DFT code", "energy_above_hull_meV_per_atom": 0, "magnetic_order": "antiferromagnetic"}, "notes_on_the_results": {"notes": ["Part of Tl 6p lies far down, among the s bands, which pull its lower mark down to −11.0 eV, and can pull its centre too, which comes out at −4.25 eV, so neither is given as a value.", "Part of Y 4d lies far down, among the s bands, which pull its lower mark down to −9.1 eV, and can pull its centre too, which comes out at −2.87 eV, so neither is given as a value.", "Part of Pu 6d lies far down, among the s bands, which pull its lower mark down to −10.9 eV, and can pull its centre too, which comes out at −3.90 eV, so neither is given as a value.", "The remaining notes are on the crystal's structure and ground state.", "The ground state's moments on plutonium are the spins alone, without the orbital moments that spin–orbit coupling brings. The real moments on plutonium, and their order, may be quite different, or they may vanish.", "The ground state's band edges weren't searched for again with spin–orbit coupling, so its gap with that may be too wide.", "In r²SCAN+rVV10, a gap as narrow as this crystal's is often half the real one, or less."]}, "run_times": {"this_property": ["Our DFT code, r²SCAN+rVV10 single point with density of states (24 atoms, 75 k-points, 324-point k-mesh for the density of states, spin-polarised): 19 min on 16 vCPUs (Intel Xeon)."]}}